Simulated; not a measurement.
{"formula": "Ag3P2S8", "space_group": "P-3m1", "property": "orbital make-up of the electronic states", "method": {"name": "r²SCAN+rVV10, with Löwdin's projections of the states", "program": "our DFT code", "known_error": "In our tests on 61 crystals, our DFT code and VASP agreed within 0.05 eV on a centre and 1 point on a share nine times in ten, but another choice of orbitals often changes a share by 10 to 60% of itself, and typically moves a centre by 0.1 eV, or by 0.3 for an early metal's d and 0.7 for a metal's p."}, "notes": ["Our DFT code projects the states on free atoms' orbitals, made orthogonal by Löwdin's method, and our own script averages over energy, so counts and shares are approximate.", "A shell's centre is the mean energy of the middle 80% of its filled states, over all its element's atoms, and its marks are the means around their 10% and 90% points. Its count includes its share of the bonds, so a formally empty shell has one too.", "Energies are from the Fermi level, and states are counted down to −12 eV, or −17 for P 3p and S 3p. A shell may have gaps between its marks, so its centre is a mean and needn't be a level. Weight in a distant band can pull a mark far out, and the centre too.", "Densities of states are of both spins, and are converged to about 5%, except beside narrow peaks and in dips. Those at the Fermi level are averaged over about 0.1 eV, so beside a steep edge they take in its tail.", "The rest of the states lies in shells that aren't named, such as most elements' outer s, or in no orbital, as between the atoms. Most metals' empty p shells aren't projected on, so their neighbours' counts and shares take in part of that weight.", "The remaining notes are on the crystal's structure and ground state.", "r²SCAN+rVV10 can give a metal moments that are too large, or that the real one lacks, and can choose the wrong order."], "caution": "The crystal's structure or ground state is in some doubt; see the notes after the results.", "values": {"filled_shells": {"Ag 4d": {"electrons_per_atom": 9.6, "centre_eV": -4.17, "lower_mark_eV": -5.6, "upper_mark_eV": -2.5}, "P 3p": {"electrons_per_atom": 2.8, "centre_eV": null, "lower_mark_eV": null, "upper_mark_eV": -4.1}, "S 3p": {"electrons_per_atom": 4.5, "centre_eV": -3.3, "lower_mark_eV": -6.6, "upper_mark_eV": -0.9}}, "states_at_the_fermi_level_per_eV_per_atom": 0.2, "mean_states_per_eV_per_atom_in_ranges_from_the_fermi_level": {"−1.5 to 0 eV": 0.46, "−0.3 to 0 eV": 0.39, "0 to 0.3 eV": 0.42, "0 to 1.5 eV": 0.15}, "shares_at_the_fermi_level_percent": {"S 3p": 73, "Ag 4d": 23, "P 3p": 1, "the rest": 3}, "states_at_the_fermi_level_per_eV_per_atom_of_its_element": {"Ag 4d": 0.19, "P 3p": 0.011, "S 3p": 0.24}}, "structure": {"cell": {"a": 7.791, "c": 6.083}, "sites": [["Ag", "3e", 0.5, 0, 0], ["P", "2d", "1/3", "2/3", 0.3738], ["S", "2d", "1/3", "2/3", 0.6972], ["S", "6i", 0.1923, 0.8077, 0.2376]], "relaxed_in": "r²SCAN+rVV10", "starting_structure": "a calculated one from the Open Quantum Materials Database"}, "ground_state": {"method": "r²SCAN+rVV10", "program": "our DFT code", "energy_above_hull_meV_per_atom": 95, "magnetic_order": "ferromagnetic", "kind_of_order_is_decided_in_this_method": false}, "notes_on_the_results": {"notes": ["Part of P 3p lies far down, among the s bands, which pull its lower mark down to −13.8 eV, and can pull its centre too, which comes out at −8.52 eV, so neither is given as a value.", "Within 1.5 eV of the Fermi level the density of states, per eV and atom and averaged over about 0.1 eV, is highest (0.77) at the lower end of that range. Within 1.5 eV of the Fermi level it is lowest (0.000) at +1.40 eV.", "The remaining notes are on the crystal's structure and ground state.", "The crystal's relaxation moved far from the starting structure.", "The crystal's strongest bonds, judged by their lengths, formed layers before its relaxation, and now form a three-dimensional network.", "The magnetic order is undecided, since the lowest states are too close to rank with confidence.", "The ground state's bands, in r²SCAN+rVV10, touch or overlap only slightly, and that functional can close a real gap."]}, "run_times": {"this_property": ["Our DFT code, r²SCAN+rVV10 single point with density of states (13 atoms, 6×6×6 k-mesh, 1,100-point k-mesh for the density of states, spin-polarised): 54 s on 16 vCPUs (AMD EPYC)."]}}